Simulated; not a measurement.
{"formula": "Y2Ni5Si3", "space_group": "Ibam", "property": "magnetic ground state among collinear orders", "method": {"name": "r²SCAN", "program": "dft", "known_error": "On metals of V to Ni other than oxides and halides in our tests, it told rightly whether a magnet has a net moment or is an antiferromagnet in 82 of 96, made strong magnets' net moments 14% too large on average, and gave moments to 13 of 22 that have no magnetic order. Its competing phases and elements may have used any of our builds. Put on one zero, their energies agreed within 0.13 meV per atom in nine of ten, but about one magnetic run in fifty ended in another state."}, "notes": ["The moments are spins alone, and a site's is that within a sphere whose radius is about 0.4 of its atom's shortest bond.", "A label such as Ni2 counts that element's sites, in the structure's order.", "Plain r²SCAN's moments in the antiferromagnetic metals that we tested were about right where the measured ones are large, but 1 to 2 μB too high where those are about 2 μB or less. Plain r²SCAN also gives moments, small or large, to many metals that have no magnetic order."], "caution": "Some of these results are doubtful; see the notes after them.", "structure": {"cell": {"a": 9.4, "b": 11.296, "c": 5.507}, "sites": [["Y", "8j", 0.2444, 0.3722, 0], ["Ni", "4a", 0, 0, 0.25], ["Ni", "8g", 0, 0.2329, 0.25], ["Ni", "8j", 0.1229, 0.6233, 0], ["Si", "4b", 0.5, 0, 0.25], ["Si", "8j", 0.1354, 0.1188, 0]], "relaxed_in": "r²SCAN", "starting_structure": "a calculated one from the Alexandria database"}, "values": {"magnetic_order": "antiferromagnetic", "kind_of_order_is_decided_in_this_method": false, "net_moment_μB_per_formula_unit": 0.0, "site_moments_μB": {"Ni2": [0.17, -0.17]}, "list_of_orders": [{"order": "the ground state's order (spins opposed in half of the Ni2–Ni2 pairs at 4.71 Å and none at 5.27 Å)", "energy_meV_per_magnetic_atom": -1.3}, {"order": "spins opposed in all of the Ni2–Ni2 pairs at 4.71 Å and all at 5.27 Å", "energy_meV_per_magnetic_atom": -1.2}, {"order": "no moments", "energy_meV_per_magnetic_atom": 0}]}, "ground_state": {"method": "r²SCAN", "program": "dft", "energy_above_hull_meV_per_atom": 42}, "notes_on_the_results": {"notes": ["By their coarse meshes of k-points, the list's energies can be several meV off.", "The magnetic order is undecided, since the lowest states are too close to rank with confidence. The values are for one of them. Spins are parallel out to 2.75 Å, and opposed in half of the Ni2–Ni2 pairs at 4.72 Å and in none at 5.26 Å. The spins form (110) layers 3.4 to 3.9 Å apart, two up and two down. Only some starts reach its moments, and DFT often gives such a metal moments that the real one lacks, so this one's may not be real.", "This is the lowest state found from 17 collinear starts. The list's distances and energies, per magnetic atom, are from rougher runs with fewer k-points, on the structure relaxed from parallel spins. With the two compared states relaxed and with the full k-points, this state lies 0.8 meV per magnetic atom below the state without moments. The atoms that count as magnetic here are 2/5 of the Ni."]}}